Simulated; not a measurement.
{"formula": "Y5Co2Pd", "space_group": "I4/mcm", "property": "orbital make-up of the electronic states", "method": {"name": "r²SCAN, with Löwdin's projections of the states", "program": "our DFT code", "known_error": "In our tests on 61 crystals, our DFT code and VASP agreed within 0.05 eV on a centre and 1 point on a share nine times in ten, but another choice of orbitals often changes a share by 10 to 60% of itself, and typically moves a centre by 0.1 eV, or by 0.3 for an early metal's d and 0.7 for a metal's p."}, "notes": ["Our DFT code projects the states on free atoms' orbitals, made orthogonal by Löwdin's method, and our own script averages over energy, so counts and shares are approximate.", "A shell's centre is the mean energy of the middle 80% of its filled states, over all its element's atoms, and its marks are the means around their 10% and 90% points. Its count includes its share of the bonds, so a formally empty shell has one too.", "Energies are from the Fermi level, and states are counted down to −12 eV, or −17 for Y 4d. A shell may have gaps between its marks, so its centre is a mean and needn't be a level. Weight in a distant band can pull a mark far out, and the centre too.", "Densities of states are of both spins, and are converged to about 5%, except beside narrow peaks and in dips. Those at the Fermi level are averaged over about 0.1 eV, so beside a steep edge they take in its tail.", "The rest of the states lies in shells that aren't named, such as most elements' outer s, or in no orbital, as between the atoms. Most metals' empty p shells aren't projected on, so their neighbours' counts and shares take in part of that weight.", "The d shell of Y is wide enough to take in part of the neighbours' states, so its weight in the filled states and at the Fermi level can be too high.", "The remaining notes are on the crystal's structure and ground state.", "r²SCAN puts the magnetic metals Cr, Fe and Co too low in energy beside many of their compounds, so one that has been made can seem unstable, most of all where that element is among its competing phases.", "r²SCAN can give a metal moments that are too large, or that the real one lacks, and can choose the wrong order."], "caution": "The crystal's structure or ground state is in some doubt; see the notes after the results.", "values": {"filled_shells": {"Y 4d": {"electrons_per_atom": 2.1, "centre_eV": -1.72, "lower_mark_eV": -3.5, "upper_mark_eV": -0.3}, "Co 3d": {"electrons_per_atom": 7.9, "centre_eV": -1.92, "lower_mark_eV": -3.2, "upper_mark_eV": -0.7}, "Pd 4d": {"electrons_per_atom": 9.3, "centre_eV": -3.4, "lower_mark_eV": -3.6, "upper_mark_eV": -2.9}}, "states_at_the_fermi_level_per_eV_per_atom": 0.79, "mean_states_per_eV_per_atom_in_ranges_from_the_fermi_level": {"−1.5 to 0 eV": 0.94, "−0.3 to 0 eV": 0.8, "0 to 0.3 eV": 0.91, "0 to 1.5 eV": 1.26}, "shares_at_the_fermi_level_percent": {"Y 4d": 65, "Co 3d": 17, "Pd 4d": 1, "the rest": 17}, "states_at_the_fermi_level_per_eV_per_atom_of_its_element": {"Y 4d": 0.82, "Co 3d": 0.53, "Pd 4d": 0.092}}, "structure": {"cell": {"a": 7.211, "c": 14.474}, "sites": [["Y", "4c", 0, 0, 0], ["Y", "16l", 0.1752, 0.6752, 0.1409], ["Co", "8h", 0.392, 0.892, 0], ["Pd", "4a", 0, 0, 0.25]], "relaxed_in": "r²SCAN", "starting_structure": "a calculated one from the Alexandria database"}, "ground_state": {"method": "r²SCAN", "program": "our DFT code", "energy_above_hull_meV_per_atom": 36, "magnetic_order": "antiferromagnetic"}, "notes_on_the_results": {"notes": ["Within 1.5 eV of the Fermi level the density of states, per eV and atom and averaged over about 0.1 eV, is highest (1.79) at +0.90 eV. Within 1.5 eV of the Fermi level it is lowest (0.67) at −1.35 eV.", "The remaining notes are on the crystal's structure and ground state.", "In its magnetic order, a distortion strains the crystal by up to 0.6%, which is averaged out in the structure that is given."]}, "run_times": {"this_property": ["Our DFT code, r²SCAN single point with density of states, 2 runs (32 atoms, 100 k-points, 448-point k-mesh for the density of states, spin-polarised): 13 to 18 min each on 16 vCPUs (AMD EPYC)."]}}